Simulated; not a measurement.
{"formula": "Rb2CuCl4", "space_group": "Cmce", "property": "relaxed structure and ground state", "method": {"name": "AM05", "program": "VASP 6.6.1", "in_general": "The crystal is relaxed with density functional theory in VASP, a plane-wave PAW code, using AM05, a GGA functional, with spin. DFT starts from a learned potential's guess (PET-MAD or PET-OMat) where that lies near the starting structure, and from the starting structure too where the guess goes far. A few collinear magnetic orders are tried wherever a moment survives, and the relaxation keeps the starting symmetry unless such an order lowers it. All this is at 0 K, for perfectly ordered crystals, without zero-point energy, spin–orbit coupling, a Hubbard U or long-range dispersion forces. VASP gives the energies, forces and stresses, and our own optimiser moves the atoms and the cell, with the stress corrected for the finite cutoff."}, "values": {"volume_Å3_per_atom": 29.15, "density_g_per_cm3": 3.06, "band_gap_eV": 0.19, "least_direct_gap_eV": 1.03, "magnetic_order": "ferromagnetic", "net_spin_moment_μB_per_formula_unit": 1.0, "largest_atomic_spin_moment_μB": 0.51}, "structure": {"cell": {"a": 15.65, "b": 7.221, "c": 7.223}, "sites": [["Rb", "8d", 0.3629, 0, 0], ["Cu", "4a", 0, 0, 0], ["Cl", "8d", 0.1489, 0, 0], ["Cl", "8f", 0, 0.2219, 0.2218]], "relaxed_in": "AM05", "starting_structure": "a measured one from the Crystallography Open Database", "before_relaxation": {"space_group": "Cmce", "cell": {"a": 15.534, "b": 7.197, "c": 7.187}, "sites": [["Rb", "8d", 0.3584, 0, 0], ["Cu", "4a", 0, 0, 0], ["Cl", "8d", 0.1496, 0, 0], ["Cl", "8f", 0, 0.234, 0.232]]}}, "measured": ["Measured at an unlisted temperature: a = 15.534 Å, b = 7.197 Å and c = 7.187 Å (Witteveen et al., Materials Research Bulletin 9, 345, 1974; COD 1528214). The relaxed volume is 1.6% larger. In the measured cell, the relaxed fractional coordinates put every atom within 0.12 Å of its measured place."], "notes_on_the_results": {"notes": ["Relaxed Rb₂CuCl₄: space group Cmce, 14 atoms in the primitive cell, 29.15 Å³ per atom, 3.06 g/cm³", "Neighbours: Rb has 9 Cl (5 at 3.35 and 4 at 3.62 Å). Cu has 6 Cl (2 at 2.27, 2 at 2.33 and 2 at 2.84 Å) [CuCl₆ octahedron, uneven bonds]. Cl1 has 1 Cu at 2.33 Å and 5 Rb (1 at 3.35 and 4 at 3.62 Å). Cl2 has 2 Cu at 2.27 and 2.84 Å (180° apart) and 4 Rb at 3.35 Å.", "Elemental Cl couldn't be calculated in AM05, so there is no formation energy.", "Magnetism: undecided, since the lowest states are too close to rank with confidence. One has opposed spins and no net moment, and the results here are for another, which is ferromagnetic, with a net moment of 1.00 μB per formula unit (μ₀M = 0.057 T). The pairs that Cl bridges at over 140° are Cu–Cl–Cu at 5.11 Å (180°). The moments within atomic spheres, whose radii are about 0.4 of each atom's shortest bond and so grow with it, are Cu 0.51, Cl1 0.10, Cl2 0.09 μB.", "No state is clearly lower than this one, of those found from nine collinear starts. On the structure relaxed from parallel spins, rougher runs with fewer k-points give the states these energies in meV per Cu, by the share of Cu–Cu pairs that are opposed: none at 5.11 Å, none at 7.22 Å and all at 8.62 Å, −0.4; parallel, 0; half at 5.11 Å, half at 7.22 Å and all at 8.62 Å, 0.0; half at 5.11 Å, half at 7.22 Å and none at 8.62 Å, +0.4; all at 5.11 Å, none at 7.22 Å and none at 8.62 Å, +15.5. With the full k-points, and relaxed only where that promised a gain, the best other state lies 0.6 meV per Cu lower. That is within these runs' error, and here parallel spins are shown. The list leaves out further states, from +0.8 up.", "Band gap (AM05): 0.19 eV, from the top of the valence bands at the zone-boundary point k = (1, 0, 0) in the majority spin to the bottom of the conduction bands at a point near k = (0, 0.52, 0) in the other. The least direct gap within one spin is 1.03 eV, at a point near k = (0, 0.58, 0). Here k is in the reciprocal axes of the conventional cell."]}, "run_times": {"this_calculation": ["VASP, AM05 single point, 11 runs (14 atoms): from 43 s (3×3×3 k-mesh, light settings) to 27 min (36 k-points, spin-polarised, light settings) on 16 vCPUs, summing to 2.6 h.", "VASP, AM05 single point, 7 runs (28 atoms, spin-polarised): from 2.7 min (24 k-points, light settings) to 2.6 h (18 k-points, light settings) on 32 vCPUs, summing to 3.7 h.", "The learned potential PET-OMat, finite-difference Hessian to precondition DFT's relaxation (14 atoms): 13 s on 4 vCPUs (AMD EPYC).", "VASP, AM05 relaxation (14 atoms, 75 k-points, spin-polarised, 7 steps): 18 min on 16 vCPUs (AMD EPYC).", "VASP, AM05 single point with band energies (14 atoms, 48 k-points, bands at 111 k-points, spin-polarised): 11 min on 16 vCPUs (AMD EPYC).", "Together these used 167 vCPU-hours."]}}